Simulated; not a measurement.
{"formula": "La2Pt4ZnSi3", "space_group": "P-4m2", "property": "optical response and colour of a metal", "method": {"name": "r²SCAN", "program": "dft", "known_error": "In our tests on 21 metals, its reflectance near 633 nm missed the measured one by 4 percentage points in the median, but by 19 to 28 in copper, TiN and AuAl₂, and in an earlier test by 38 in VN."}, "notes": ["The spectrum is that of independent particles, without local fields or spin–orbit coupling. The free electrons' damping isn't calculated, but taken as 0.1 eV. The transitions between bands are smeared by 0.1 eV, and their lifetimes, which would smooth peaks and dips, are left out.", "A reflectance is a flat surface's at normal incidence, and the colour is that of its mirror reflection in daylight. They and ε are means over polarisations. The film is free-standing and has that mean ε, and the sunlight is AM1.5G. The sphere is far smaller than the wavelength, and a value for a range is a mean over photon energy.", "r²SCAN misplaces the f levels of La, so the transitions from or to them are unreliable.", "The lowest plasmon is taken as the first energy at which ε₁ rises through zero with an ε₂ under 2, or under 5 if that zero is sharp. The strongest peak of energy loss can lie far higher. Over 8 eV ε₁ often grazes zero, so the plasmon can be many eV wide, and another zero could have counted. Its energy hasn't been tested against measurement."], "values": {"unscreened_plasma_energy_of_free_electrons_eV": 4.06, "least_unscreened_plasma_energy_over_polarisations_eV": 2.33, "polarisation_of_plasmon_and_onset": "across c", "lowest_plasmon_eV": 15.3, "interband_onset_eV": null, "reflectance_percent": {"450 nm": 42, "550 nm": 44, "633 nm": 47, "650 nm": 48}, "permittivity_at_633_nm": {"ε1": -0.93, "ε2": 12}, "interband_ε2": {"0.5 eV": 67, "0.75 eV": 47, "1 eV": 27, "1.25 eV": 19, "1.5 eV": 19, "2 eV": 12, "3 eV": 9.5, "5 eV": 8.2}, "plasmonic_quality_−ε1/ε2_at_633_nm": 0.08, "colour_CIELAB": {"L*": 73, "a*": 0, "b*": 3, "C*": 3}, "sunlight_absorbed_by_an_opaque_piece_percent": 43, "daylight_through_a_10_nm_film_percent": 36, "width_of_hyperbolic_range_eV": 0.0, "absorption_of_a_small_sphere_in_water_um2_per_um3": {"400 to 700 nm": 21, "700 to 1350 nm": 7.1}, "mean_interband_ε2_from_800_to_2500_nm": 33}, "structure": {"cell": {"a": 4.304, "c": 9.98}, "sites": [["La", "2g", 0, 0.5, 0.2548], ["Pt", "1a", 0, 0, 0], ["Pt", "1b", 0.5, 0.5, 0], ["Pt", "2g", 0, 0.5, 0.6305], ["Zn", "1c", 0.5, 0.5, 0.5], ["Si", "1d", 0, 0, 0.5], ["Si", "2g", 0, 0.5, 0.8735]], "relaxed_in": "r²SCAN", "starting_structure": "a calculated one from the Alexandria database"}, "ground_state": {"method": "r²SCAN", "program": "dft", "energy_above_hull_meV_per_atom": 0, "magnetic_order": "none"}, "notes_on_the_results": {"notes": ["The free electrons' plasma energy is 4.06 eV (4.7 across c and 2.3 along c). The plasmon is given for light polarised across c, where the crystal conducts best. That polarisation's ε₁ first rises through zero at 1.91 eV, but with an ε₂ of 11 that is too damped to count as a plasmon. The lowest zero that is sharp, or has little loss, is the plasmon at 15.30 eV.", "For light polarised across c, the ε₂ of the transitions between bands is already over 1 at 0.3 eV, the lowest energy that is looked at, so no onset is given. A clear window, in which it stays under 1 just above the plasmon, is looked for only where the plasmon lies under 5 eV.", "At 633 nm, by axis, ε is 0.76 + 12i across c and −4.3 + 13i along c. Depending on the polarisation, it reflects 44% across c and 54% along c, a contrast of 11 points by the unrounded values.", "The absorption of a small sphere of it in water has no strong, clear peak between 0.5 and 5 eV, but rises to 53 μm² per μm³ by 5 eV. The sphere's plasmon needs ε₁ near −3.5 and a small ε₂.", "From 5.72 eV to 6.83 eV, ε₁ is negative for one polarisation and positive for another, and that is the widest of several such stretches. But to count as hyperbolic it has to be larger in size than ε₂ in both, and no such range is 0.05 eV wide. Within that stretch it comes nearest at 6.16 eV, where ε is 1.1 + 6.5i across c and −1.5 + 6.8i along c."]}, "run_times": {"this_property": ["r²SCAN single point with independent-particle optics (10 atoms, 294 k-points, 99 empty bands): 22 min on 4 vCPUs (AMD EPYC)."]}}